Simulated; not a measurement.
{"material": "amorphous Y₂O₃", "defect": "Zr in place of Y", "method": "These results are calculated by density functional theory, in the hybrid HSE06 unless a key names another functional. The film is modelled by 6 periodic cells, with no surface, which were chosen from 12 for a low energy and a wide gap. First the learned potential PET-MAD-S 1.6 quenched them from the melt at about 600 K/ps, with springs to keep hot anions from pairing. r²SCAN then aged each by keeping whichever of over 100 local disturbances lowered it, and r²SCAN+rVV10 relaxed it to zero stress. Plain r²SCAN then relaxed its atoms once more. Each site is a random Y atom of a cell. The film only relaxes about the defect, and isn't melted or annealed with it, so an impurity that was there during growth may be bonded otherwise. Our plane-wave PAW DFT code relaxed each charge at fixed volume and spin, first in r²SCAN (500 eV) from distorted starts and from the neighbouring charges' structures, and then in HSE06 (450 eV) from the best of those, at the k-point (¼, ¼, ¼), with Γ too for the band edges. Spin–orbit coupling and zero-point motion are left out. Charged cells have Kumagai and Oba's correction, and vertical levels that of Gake et al., both in our own code, with the film's dielectric constants from perturbation theory in r²SCAN, at Γ in one to three of its cells.", "known_error": "In our tests, mostly on vacancies, H and main-group guests in oxides and nitrides, a site's thermodynamic level in HSE06 moved by 0.05 eV in VASP at the same structures (root mean square), by 0.2 in a cell four times as large, and by 0.2 with 60% more starts, which moved a mean of six sites by 0.1. Most hardly moved, and a few by 1 eV or more. Those starts moved HSE06's vertical levels by 0.4 eV, and formation energies in both HSE06 and r²SCAN by 0.2, apart from two sites in Si₃N₄. Where we compared them, HSE06's gaps of such cells lay from about 1.5 eV under measured ones (SiO₂ and AlN) to about 1 over (Nb₂O₅), so whether a level near an edge is in a real film's gap isn't settled.", "check_against_measurements": "In HSE06, eleven vertical levels in amorphous oxides were 0.9 eV from measured absorption, photoemission and detrapping energies (root mean square), which misses our bar of 0.6, though an absorption also has the attraction that these leave out. The error in a change was 1.2 eV, against 2.1 for predicting none. HSE06's thermodynamic levels in two silicate glasses failed against redox potentials in melts: under 80% of pairs were in order, and changes were worse than predicting none. A melt compensates each charge and these cells don't, and the errors follow the defect's charge, by about 1 eV for each unit.", "definitions": "A level is the Fermi level at which two relaxed charges are equal in energy, whatever barrier lies between them. A vertical level keeps the atoms of its first charge, and has no attraction between electron and hole. Each method's edges are its own highest filled and lowest empty levels of the same cell with nothing added. They can be tail states, and they and the film's own traps can lie on the miscoordinated atoms that a fast quench leaves. U is the level at which a charge gains an electron less that at which it loses one. It is given only at sites where every carrier is on or beside the defect, and the spin on the Zr changes in both steps with no bond between anions made or broken, so its mean needn't be the difference of the mean levels. A carrier counts as spread if under about half of it lies in a sphere of 15 atoms' volume. So small a cell can't hold a shallow, hydrogen-like state. A state with no unpaired electron is spin-restricted. Each method has its own state of each charge, which is the lowest that it found, except that one with a spread carrier has to be 0.7 eV lower to count, and one with a carrier trapped elsewhere 0.5 eV. Charges that weren't tried can be lower, as the film itself can trap further carriers. A bond is any contact within 0.45 Å of the covalent radii's sum that no third atom bridges at over 80°. Formation energies have the Fermi level at the method's own valence edge, and exchange atoms with ω-Zr and hcp Y. They leave out what the glass itself gained, where undoing the defect shows a gain. If the Zr held all the change, its formal valence would be the charge plus 3. An atom's spin or share is that in its Voronoi cell.", "charges_tried": ["+1", "0", "−1"], "site": "5 of 6", "place_angstrom": [8.44, 3.7, 10.05], "bonds_of_the_Y_that_was_there_in_r2scan": "O at 2.19, O at 2.22, O at 2.25, O at 2.34, O at 2.36, O at 2.82 Å", "the_host_cells_atoms_by_number_of_bonds_in_r2scan": {"O": {"3": 5, "4": 52, "5": 5, "6": 1}, "Y": {"5": 7, "6": 26, "7": 9}}, "structure_before_relaxing_made_from_the_r2scan_host": {"lattice_angstrom": [[11.606, -0.071, -0.115], [-0.07, 11.748, 0.019], [-0.113, 0.019, 11.492]], "positions_angstrom": {"O1": [10.02, 11.46, 0.29], "O2": [5.83, 6.68, 4.53], "O3": [5.12, 6.99, 0.14], "O4": [5.86, 2.16, 5.34], "O5": [7.75, 8.79, 0.05], "O6": [5.95, 8.96, 6.65], "O7": [10.16, 11.5, 8.87], "O8": [7.33, 9.49, 8.81], "O9": [3.07, 3.75, 8.38], "O10": [5.1, 6.6, 9.06], "O11": [9.35, 2.87, 2.49], "O12": [8.07, 8.99, 4.51], "O13": [7.64, 5.45, 11.16], "O14": [9.3, 3.18, 8.11], "O15": [1.24, 4.76, 2.59], "O16": [7.51, 0.63, 9.1], "O17": [7.93, 6.79, 2.24], "O18": [1.16, 11.25, 11.47], "O19": [6.03, 9.17, 2.44], "O20": [0.23, 3.73, 6.17], "O21": [3.71, 4.1, 11.32], "O22": [0.75, 6.33, 7.71], "O23": [4.55, 1.02, 8.85], "O24": [3.56, 6.6, 2.32], "O25": [1.36, 7.39, 4.32], "O26": [1.28, 2.33, 0.4], "O27": [5.48, 4.69, 6.63], "O28": [10.47, 6.17, 4.54], "O29": [8.05, 6.95, 6.63], "O30": [3.5, 7.1, 6.79], "O31": [1.9, 6.81, 10.3], "O32": [2.93, 2.12, 5.91], "O33": [4.46, 9.83, 8.83], "O34": [0.55, 2.98, 9.22], "O35": [1.55, 0.53, 8.9], "O36": [5.76, 4.65, 2.21], "O37": [11.71, 2.28, 3.41], "O38": [7.71, 11.38, 6.36], "O39": [3.32, 11.13, 2.91], "O40": [9.93, 2.49, 11.21], "O41": [8.01, 4.54, 4.17], "O42": [1.34, 8.44, 1.75], "O43": [7.36, 2.76, 0.34], "O44": [10.38, 8.77, 10.64], "O45": [3.64, 4.59, 4.29], "O46": [10.52, 8.72, 7.36], "O47": [6.99, 11.58, 0.38], "O48": [9.33, 1.84, 5.33], "O49": [1.23, 9.65, 5.9], "O50": [4.47, 11.13, 6.07], "O51": [4.02, 9.57, 11.51], "O52": [10.23, 5.37, 1.35], "O53": [5.89, 11.7, 3.49], "O54": [3.1, 2.28, 2.96], "O55": [11.45, 0.51, 6.31], "O56": [3.75, 8.88, 4.64], "O57": [10.14, 8.36, 1.98], "O58": [1.7, 9.36, 8.74], "O59": [6.21, 3.4, 9.33], "O60": [-1.37, 5.92, 9.82], "O61": [0.49, 11.15, 2.89], "O62": [3.98, 0.79, 0.1], "O63": [8.89, 11.62, 3.09], "Y64": [11.05, 4.48, 8.16], "Y65": [1.29, 2.04, 7.31], "Y66": [5.9, 6.76, 6.98], "Y67": [10.87, 0.44, 4.15], "Y68": [3.0, 7.7, 0.5], "Y69": [3.5, 4.34, 1.99], "Y70": [5.75, 9.66, 4.62], "Y71": [9.14, 1.1, 7.5], "Y72": [5.92, 11.11, 7.82], "Y73": [2.93, 10.94, 10.0], "Y74": [8.73, 1.19, 1.16], "Y75": [2.66, 2.59, 10.25], "Y76": [5.09, 10.95, 1.5], "Y77": [8.31, 9.07, 6.86], "Y78": [11.31, 3.44, 1.38], "Y79": [1.81, 3.44, 4.46], "Y80": [5.71, 8.55, 10.22], "Y81": [5.97, 1.46, 10.52], "Y82": [1.9, 9.57, 3.72], "Y83": [8.55, 10.51, 10.28], "Y84": [10.03, 3.69, 4.56], "Y85": [9.22, 7.06, 0.11], "Y86": [4.16, 0.9, 4.5], "Y87": [3.44, 6.72, 4.57], "Y88": [11.41, 0.99, 10.36], "Y89": [11.44, 9.84, 0.88], "Y90": [5.53, 5.09, 10.64], "Y91": [0.03, 6.72, 2.7], "Y92": [8.31, 6.74, 4.47], "Y93": [8.25, 9.46, 2.32], "Y94": [2.88, 5.96, 8.52], "Y95": [5.84, 4.29, 4.56], "Y96": [0.21, 10.6, 7.73], "Y97": [4.86, 2.85, 7.46], "Y98": [0.1, 7.53, 6.05], "Y99": [5.78, 7.0, 2.2], "Y100": [7.98, 4.49, 1.81], "Y101": [2.11, 0.73, 1.7], "Y102": [7.55, 0.89, 4.58], "Y103": [3.33, 9.3, 6.91], "Y104": [0.04, 7.68, 9.42], "Zr105": [8.44, 3.7, 10.05]}}, "gap_in_hse06_ev": 5.01, "gap_in_r2scan_ev": 3.98, "levels": [{"charges": "+1/0", "above_valence_edge_in_hse06_ev": 4.71, "below_conduction_edge_in_hse06_ev": 0.3, "above_valence_edge_in_r2scan_ev": 3.84}, {"charges": "0/−1", "above_valence_edge_in_hse06_ev": 4.49, "below_conduction_edge_in_hse06_ev": 0.52, "above_valence_edge_in_r2scan_ev": 3.64, "notes_on_hse06": ["Here a carrier lies mainly on the film's atoms beyond the defect's first neighbours at charge −1, in a trap that the film has anyway or that the defect made."]}, {"charges": "+1/−1", "above_valence_edge_in_hse06_ev": 4.6, "below_conduction_edge_in_hse06_ev": 0.41, "above_valence_edge_in_r2scan_ev": 3.74, "notes_on_hse06": ["Here a carrier lies mainly on the film's atoms beyond the defect's first neighbours at charge −1, in a trap that the film has anyway or that the defect made."]}], "vertical_levels": [{"from_charge": "0", "to_charge": "+1", "above_valence_edge_in_hse06_ev": 3.44, "below_conduction_edge_in_hse06_ev": 1.58}], "states_in_hse06": [{"charge": "+1", "unpaired_electrons": 0, "lowest_of_the_charges_tried_at_fermi_levels": "below 4.60 eV", "formation_energy_in_r2scan_ev": -2.01, "correction_included_in_hse06_ev": 0.07, "bonds_of_the_added_Zr": "O at 2.07, O at 2.09, O at 2.12, O at 2.12, O at 2.18, O at 2.30 Å", "unpaired_electrons_tried_in_either_method": [0], "starts": {"HSE06": 2, "r²SCAN": 11}, "largest_force_ev_per_angstrom": 0.044, "relaxed_positions_of_atoms_that_moved_over_0.15_angstrom": {"O11": [9.51, 2.93, 2.52], "O14": [9.3, 3.12, 8.32], "O21": [3.94, 3.94, 11.31], "O23": [4.78, 1.23, 8.72], "O37": [11.98, 2.03, 3.17], "O43": [7.55, 2.83, 0.35], "O44": [10.41, 8.64, 10.7], "O58": [1.55, 9.27, 8.94], "O59": [6.66, 3.53, 9.42], "O60": [-1.56, 5.5, 9.84], "O61": [0.41, 11.03, 2.97], "O62": [4.1, 0.75, -0.09], "Y73": [2.84, 10.84, 10.11], "Y81": [6.1, 1.55, 10.48], "Y97": [4.73, 2.84, 7.26], "Y101": [1.89, 0.81, 1.87], "Zr105": [8.61, 3.84, 10.13]}}, {"charge": "0", "unpaired_electrons": 1, "carriers": "on or beside the defect", "formation_energy_in_r2scan_ev": 1.83, "bonds_of_the_added_Zr": "O at 2.05, O at 2.09, O at 2.15, O at 2.17, O at 2.26 Å", "atoms_with_most_spin": [{"atom": "Zr105", "spin": 0.57}], "other_minima": [{"uncorrected_energy_over_this_in_hse06_ev": -0.18, "unpaired_electrons": 1, "carriers": "some trapped elsewhere in the film"}], "unpaired_electrons_tried_in_either_method": [1], "starts": {"HSE06": 4, "r²SCAN": 12}, "largest_force_ev_per_angstrom": 0.043, "relaxed_positions_of_atoms_that_moved_over_0.15_angstrom": {"O13": [7.73, 5.26, 11.1], "O14": [9.24, 3.14, 8.32], "O31": [1.99, 6.94, 10.27], "O60": [-1.2, 6.19, 9.91], "Y64": [10.94, 4.59, 8.34], "Y104": [0.13, 7.83, 9.41], "Zr105": [8.3, 3.44, 10.12]}}, {"charge": "−1", "unpaired_electrons": 0, "carriers": "some trapped elsewhere in the film", "lowest_of_the_charges_tried_at_fermi_levels": "above 4.60 eV", "formation_energy_in_r2scan_ev": 5.47, "correction_included_in_hse06_ev": 0.14, "bonds_of_the_added_Zr": "O at 2.08, O at 2.09, O at 2.12, O at 2.13, O at 2.17, O at 2.21 Å", "trapped_pairs": [{"what": "a pair of electrons", "mainly_on": [{"atom": "Y98", "share": 0.17, "from_the_added_atom_angstrom": 6.4, "bonds": "O at 2.13, O at 2.26, O at 2.27, O at 2.30, O at 2.79 Å"}, {"atom": "Y77", "share": 0.17, "from_the_added_atom_angstrom": 6.5, "bonds": "O at 2.16, O at 2.32, O at 2.35, O at 2.40, O at 2.44, O at 2.54 Å"}, {"atom": "Y67", "share": 0.12, "from_the_added_atom_angstrom": 6.9, "bonds": "O at 2.16, O at 2.17, O at 2.29, O at 2.39, O at 2.41 Å"}]}], "other_minima": [{"uncorrected_energy_over_this_in_hse06_ev": 0.01, "unpaired_electrons": 2}, {"uncorrected_energy_over_this_in_hse06_ev": 0.17, "unpaired_electrons": 2}, {"uncorrected_energy_over_this_in_hse06_ev": 0.67, "unpaired_electrons": 0, "carriers": "on or beside the defect"}, {"uncorrected_energy_over_this_in_hse06_ev": 1.05, "unpaired_electrons": 2, "carriers": "on or beside the defect"}], "unpaired_electrons_tried_in_either_method": [0, 2], "starts": {"HSE06": 5, "r²SCAN": 20}, "largest_force_ev_per_angstrom": 0.041, "relaxed_positions_of_atoms_that_moved_over_0.15_angstrom": {"O1": [9.98, 11.26, 0.0], "O5": [7.92, 8.69, -0.14], "O7": [10.04, 11.69, 8.65], "O8": [7.4, 9.7, 8.68], "O9": [3.72, 4.23, 8.88], "O10": [5.2, 6.88, 9.0], "O11": [9.14, 2.6, 2.56], "O12": [7.85, 8.91, 4.35], "O14": [9.28, 3.13, 8.34], "O16": [6.8, 1.15, 8.51], "O21": [4.17, 3.74, 11.54], "O23": [4.05, 1.47, 9.09], "O27": [5.71, 4.72, 6.72], "O28": [10.54, 6.01, 4.54], "O29": [8.17, 7.09, 6.55], "O31": [2.05, 6.84, 10.37], "O32": [3.13, 2.36, 6.03], "O33": [4.46, 10.01, 8.84], "O34": [0.83, 3.14, 9.1], "O35": [1.34, 0.44, 8.84], "O36": [5.8, 4.59, 2.37], "O38": [7.59, 11.38, 6.14], "O43": [7.5, 2.73, 0.24], "O44": [10.6, 8.44, 10.83], "O46": [10.39, 8.88, 7.99], "O47": [6.74, 11.77, 0.33], "O49": [1.35, 9.42, 6.04], "O52": [10.2, 5.21, 1.5], "O55": [12.12, 0.46, 5.9], "O59": [6.55, 3.6, 9.38], "O60": [-1.69, 5.4, 10.0], "O63": [8.86, 11.49, 2.89], "Y65": [1.45, 1.98, 7.28], "Y66": [6.01, 6.85, 6.93], "Y71": [8.77, 1.19, 7.5], "Y72": [5.92, 11.06, 7.65], "Y74": [8.71, 1.01, 0.98], "Y75": [2.73, 2.76, 10.28], "Y77": [8.44, 9.23, 6.57], "Y80": [5.77, 8.7, 10.23], "Y81": [5.8, 1.65, 10.62], "Y83": [9.15, 9.87, 9.88], "Y85": [9.24, 6.87, 0.22], "Y90": [5.47, 5.18, 10.44], "Y94": [2.95, 6.14, 8.5], "Y96": [0.16, 10.65, 7.5], "Y97": [5.16, 2.89, 7.63], "Y100": [7.93, 4.34, 1.87], "Y102": [7.61, 0.95, 4.36], "Y104": [0.32, 7.88, 9.41], "Zr105": [8.52, 3.78, 10.15]}}]}